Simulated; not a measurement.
{"formula": "Mg3HgTe4", "space_group": "P-43m", "property": "point defect", "of": {"defect": "interstitial H"}, "method": {"name": "DD-RSH-CAM supercell at one k-point, with the atoms held where r²SCAN+rVV10 left them after a search in PBEsol, and corrected for its size", "program": "VASP 6.6.1, with our DFT code for the band gap and the permittivities, and pydefect 0.10.1 for the correction", "known_error": "Hydrogen's levels were 0.13 eV from measured ones on average in eight semiconductors."}, "notes": ["Charges from +1 to −1 were calculated, in a supercell of 48 atoms whose images lie 11.2 Å apart. There, at one mean-value k-point, away from Γ, VASP relaxed ten defect structures with PBEsol, and then, with r²SCAN+rVV10, the best at each charge that the defect held. A relaxation stops, often at its first step in the second functional, once it is predicted to gain under 4 meV more in the first or 8 meV in the second, and that gain is counted. One that runs out of steps may have up to 50 meV left. The size correction (after Kumagai and Oba) uses a static permittivity of 10.0.", "VASP then ran DD-RSH-CAM on four of the defect's structures and on the perfect cell, with the atoms held. Those are the states that were stable in r²SCAN or might become so, and the hybrid hasn't tested any other charge. The valence-band top is the perfect cell's highest level, moved by r²SCAN's step from its k-point to the true top, and the gap of 2.5 eV is DD-RSH-CAM's by our DFT code. These values leave out spin–orbit coupling, which narrows the ground state's gap by 0.24 eV. DD-RSH-CAM's share of exact exchange falls from 100% at short range to 16% at long range, which is the inverse of the crystal's electronic permittivity, and is half way between at 0.4 Å.", "Only its likeliest places were calculated, so a lower one may have been missed. Only the nearest neighbours are listed, so longer bonds may be left out.", "The remaining notes are on the crystal's structure and ground state.", "The gap in r²SCAN+rVV10 is typically 20 to 30% too narrow, by our tests.", "With spin–orbit coupling a gap in r²SCAN+rVV10 is usually too narrow, so it needn't be nearer the real one than the gap without."], "values": {"host_band_gap_eV": 2.52, "stable_charges": [1, -1], "transition_levels": [{"charges": "+1/-1", "above_valence_band_eV": 1.69, "below_conduction_band_eV": 0.83}]}, "structure": {"cell": {"a": 6.459}, "sites": [["Mg", "3c", 0, 0.5, 0.5], ["Hg", "1a", 0, 0, 0], ["Te", "4e", 0.2538, 0.2538, 0.2538]], "relaxed_in": "r²SCAN+rVV10", "starting_structure": "a calculated one, made by putting other elements into a structure from the Materials Project or the Crystallography Open Database and relaxing it with the learned potential PET-OMat"}, "ground_state": {"method": "r²SCAN+rVV10", "program": "our DFT code", "energy_above_hull_meV_per_atom": 10, "magnetic_order": "none"}, "notes_on_the_results": {"notes": ["As the Fermi level rises through the gap, the defect's charge goes from +1 to −1. (+1/−1) lies 1.69 eV above the valence-band top and 0.83 eV below the conduction-band bottom. It takes more than one electron at once (negative U), and there the charge 0 lies 0.56 eV higher.", "Counting from the valence-band top, the study from r²SCAN+rVV10's energies, in HSE06's gap of 2.0 eV, has (+1/−1) at 1.32 eV. That puts (+1/−1) 0.67 eV below HSE06's conduction-band bottom.", "At a charge of +1, it has 1 Te at 1.70 Å, and one Hg atom has moved 0.8 Å away from it. At a charge of −1, it has 3 Mg at 2.03 Å."]}, "run_times": {"this_property": ["Our DFT code, r²SCAN DFPT permittivity and Born charges with their ground state (8 atoms, 54 k-points, further k-points of its own for the field's response): 50 s on 4 vCPUs (AMD EPYC).", "Our DFT code, RPA@r²SCAN dielectric matrix at one q-point with its ground state (8 atoms, 4 k-points, 1,124 empty bands, 150 eV screening cutoff): 26 s on 16 vCPUs (AMD EPYC).", "Our DFT code, DD-RSH-CAM single point (8 atoms, 32 k-points): 21 s on 16 vCPUs (AMD EPYC).", "Our DFT code, r²SCAN single point, 2 runs (8 atoms): 6 s (128 k-points) and 9 s (32 k-points) on 4 vCPUs (AMD EPYC).", "Our DFT code, r²SCAN single point with band energies, 3 runs (8 atoms): from 5 s (32 k-points, bands at 4 k-points) to 6 s (5×5×5 k-mesh, bands at 4 k-points) on 4 vCPUs, summing to 17 s.", "Our DFT code, HSE06 single point (8 atoms, 32 k-points): 12 s on 16 vCPUs (AMD EPYC).", "Our DFT code, r²SCAN DFPT Γ-point phonons, permittivity and Born charges with their ground state (8 atoms, 54 k-points, further k-points of its own for the field's response): 3.1 min on 4 vCPUs (Intel Xeon Platinum 8488C).", "pydefect, finite-size charge corrections, 16 runs: 2 to 5 s each on 4 vCPUs (AMD EPYC), summing to 41 s.", "Its runs, timed or not, include those on the perfect crystal, and the semilocal search for the defect's structures."]}}